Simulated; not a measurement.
{"formula": "Tl4Bi2S5", "space_group": "Pnma", "property": "orbital make-up of the electronic states", "method": {"name": "r²SCAN+rVV10, with Löwdin's projections of the states", "program": "our DFT code", "known_error": "In our tests on 61 crystals, our DFT code and VASP agreed within 0.05 eV on a centre and 1 point on a share nine times in ten, but another choice of orbitals often changes a share by 10 to 60% of itself, and typically moves a centre by 0.1 eV, or by 0.3 for an early metal's d and 0.7 for a metal's p."}, "notes": ["Our DFT code projects the states on free atoms' orbitals, made orthogonal by Löwdin's method, and our own script averages over energy, so counts and shares are approximate.", "A shell's centre is the mean energy of the middle 80% of its filled states, over all its element's atoms, and its marks are the means around their 10% and 90% points. Its count includes its share of the bonds, so a formally empty shell has one too.", "Energies are from the valence-band top, and states are counted down to −17 eV. A shell may have gaps between its marks, so its centre is a mean and needn't be a level. Weight in a distant band can pull a mark far out, and the centre too.", "The shares of the highest filled and the lowest empty state are means over any states that are degenerate with them. Those within 0.3 eV can differ, since a flatter band nearby can outweigh that state.", "The rest of the states lies in shells that aren't named, such as most elements' outer s, or in no orbital, as between the atoms.", "These states are calculated without spin–orbit coupling, which would split Bi 6p and Tl 6p, and could mix or swap the make-up of the band edges.", "The remaining notes are on the crystal's structure and ground state.", "The ground state's band edges weren't searched for again with spin–orbit coupling, so its gap with that may be too wide. The ground state's two gaps alone don't show whether spin–orbit coupling has inverted the bands.", "Without spin–orbit coupling, the gap in r²SCAN+rVV10 of a compound of Pb, Bi or Po can be far wider than the real one, as it is in PbTe and Bi₂Te₃.", "With spin–orbit coupling a gap in r²SCAN+rVV10 is usually too narrow, unless the bands are inverted, so it needn't be nearer the real one than the gap without."], "values": {"filled_shells": {"Tl 6s": {"electrons_per_atom": 1.8, "centre_eV": -4.46, "lower_mark_eV": -6.4, "upper_mark_eV": -0.9}, "Tl 6p": {"electrons_per_atom": 1.1, "centre_eV": null, "lower_mark_eV": null, "upper_mark_eV": -0.9}, "Bi 6s": {"electrons_per_atom": 1.9, "centre_eV": -10.04, "lower_mark_eV": -13.7, "upper_mark_eV": -2.9}, "Bi 6p": {"electrons_per_atom": 2.2, "centre_eV": null, "lower_mark_eV": null, "upper_mark_eV": -2.1}, "S 3p": {"electrons_per_atom": 4.6, "centre_eV": -2.32, "lower_mark_eV": -5.4, "upper_mark_eV": -0.7}}, "shares_within_0.3_eV_of_the_valence_band_top_percent": {"S 3p": 64, "Tl 6s": 19, "Tl 6p": 7, "Bi 6s": 6, "Bi 6p": 2, "the rest": 2}, "shares_within_0.3_eV_of_the_conduction_band_bottom_percent": {"Tl 6p": 54, "Bi 6p": 16, "S 3p": 7, "Tl 6s": 5, "the rest": 17}, "shares_of_the_highest_filled_state_percent": {"S 3p": 66, "Tl 6s": 18, "Bi 6s": 8, "Tl 6p": 4, "Bi 6p": 2, "the rest": 2}, "shares_of_the_lowest_empty_state_percent": {"Tl 6p": 56, "Bi 6p": 17, "Tl 6s": 5, "S 3p": 2, "the rest": 19}}, "structure": {"cell": {"a": 16.827, "b": 4.087, "c": 17.404}, "sites": [["Tl", "4c", 0.075, 0.25, 0.0825], ["Tl", "4c", 0.3044, 0.25, 0.0806], ["Tl", "4c", 0.3161, 0.25, 0.4338], ["Tl", "4c", 0.3152, 0.25, 0.7314], ["Bi", "4c", 0.0591, 0.25, 0.4114], ["Bi", "4c", 0.0709, 0.25, 0.7578], ["S", "4c", 0.0474, 0.25, 0.9085], ["S", "4c", 0.0463, 0.25, 0.2573], ["S", "4c", 0.0682, 0.25, 0.5823], ["S", "4c", 0.3169, 0.25, 0.2681], ["S", "4c", 0.3328, 0.25, 0.9013]], "relaxed_in": "r²SCAN+rVV10", "starting_structure": "a measured one from the Crystallography Open Database"}, "ground_state": {"method": "r²SCAN+rVV10", "program": "our DFT code", "energy_above_hull_meV_per_atom": 0, "magnetic_order": "none"}, "notes_on_the_results": {"notes": ["Part of Tl 6p lies far down, among the s bands, which pull its lower mark down to −12.8 eV, and can pull its centre too, which comes out at −4.24 eV, so neither is given as a value.", "Part of Bi 6p lies far down, among the s bands, which pull its lower mark down to −11.9 eV, and can pull its centre too, which comes out at −4.32 eV, so neither is given as a value."]}, "run_times": {"this_property": ["Our DFT code, r²SCAN+rVV10 single point with density of states (44 atoms, 54 k-points, 224-point k-mesh for the density of states): 5.8 min on 16 vCPUs (AMD EPYC)."]}}